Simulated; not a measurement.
{"formula": "TlLaHgTe3", "space_group": "Cmcm", "property": "electric field gradients and quadrupole couplings", "method": {"name": "r²SCAN+rVV10", "program": "dft", "known_error": "These runs use's own PAW data, which differ from the ground state's."}, "notes": ["The gradients are for atoms at rest. Vzz is the tensor's principal value of largest size. A coupling is the size of eQVzz/h, for the isotope's tabulated quadrupole moment Q (Stone, IAEA, INDC(NDS)-0833, 2021). A site's number counts its element's sites in the structure's order.", "Spin–orbit coupling is left out, which can move the gradients at and beside Tl, Hg and Te. In our tests it moved some heavy elements' by next to nothing, and Bi's in Bi₂Se₃ by over half.", "We haven't compared a gradient at Tl and Hg with measurement, so the known error doesn't cover it.", "The remaining notes are on the crystal's structure and ground state.", "The gap in r²SCAN+rVV10 is typically 20 to 30% too narrow, by our tests.", "With spin–orbit coupling a gap in r²SCAN+rVV10 is usually too narrow, so it needn't be nearer the real one than the gap without."], "values": {"sites": {"Tl": {"Vzz_1e21_V_per_m2": -5.04, "asymmetry": 0.35}, "La": {"Vzz_1e21_V_per_m2": 4.93, "asymmetry": 0.33, "isotope": "139La", "quadrupole_coupling_size_MHz": 24.6, "highest_NQR_line_MHz": 5.2}, "Hg": {"Vzz_1e21_V_per_m2": -11.7, "asymmetry": 0.5, "Vzz_axis": "along c", "isotope": "201Hg", "quadrupole_coupling_size_MHz": 109, "highest_NQR_line_MHz": 56.7}, "Te1": {"Vzz_1e21_V_per_m2": -30.7, "asymmetry": 0.52}, "Te2": {"Vzz_1e21_V_per_m2": 36.5, "asymmetry": 0.04}}}, "structure": {"cell": {"a": 4.558, "b": 15.131, "c": 11.937}, "sites": [["Tl", "4c", 0, 0.2411, 0.25], ["La", "4a", 0, 0, 0], ["Hg", "4c", 0, 0.5348, 0.25], ["Te", "4c", 0, 0.915, 0.25], ["Te", "8f", 0, 0.356, 0.5591]], "relaxed_in": "r²SCAN+rVV10", "starting_structure": "a calculated one from the Open Quantum Materials Database"}, "ground_state": {"method": "r²SCAN+rVV10", "program": "dft", "energy_above_hull_meV_per_atom": 5, "magnetic_order": "none"}, "run_times": {"this_property": ["r²SCAN+rVV10 single point with electric field gradients (12 atoms, 96 k-points): 22 s on 4 vCPUs (Intel Xeon)."]}}